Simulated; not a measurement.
{"formula": "Ba2PrInSe5", "space_group": "Cmc2_1", "property": "electric field gradients and quadrupole couplings", "method": {"name": "r²SCAN+rVV10", "program": "our DFT code", "known_error": "In our tests on 74 crystals, 83 quadrupole couplings of various elements lay typically 10% from the measured ones, and within 25% four times in five, though small ones can be far off."}, "notes": ["The gradients are for atoms at rest. Vzz is the tensor's principal value of largest size. A coupling is the size of eQVzz/h, for the isotope's tabulated quadrupole moment Q (Stone, IAEA, INDC(NDS)-0833, 2021). A site's number counts its element's sites in the structure's order.", "Spin–orbit coupling is left out, which can move the gradients at and beside In. In our tests it moved some heavy elements' by next to nothing, and Bi's in Bi₂Se₃ by over half.", "Any hyperfine field from the 4f moments of Pr is left out.", "The remaining notes are on the crystal's structure and ground state.", "Pr is calculated as trivalent, with its 4f electrons held in the core, so their moment and levels are left out. Its PAW file is pslibrary's, regenerated with an added f projector that was set by agreement with VASP.", "The gap in r²SCAN+rVV10 is typically 20 to 30% too narrow, by our tests."], "caution": "Some of these results are doubtful; see the notes after them.", "values": {"sites": {"Ba1": {"Vzz_1e21_V_per_m2": -3.83, "asymmetry": 0.66, "isotope": "137Ba", "quadrupole_coupling_size_MHz": 21.9, "highest_NQR_line_MHz": 11.7}, "Ba2": {"Vzz_1e21_V_per_m2": -5.07, "asymmetry": 0.61, "isotope": "137Ba", "quadrupole_coupling_size_MHz": 28.9, "highest_NQR_line_MHz": 15.3}, "Pr": {"Vzz_1e21_V_per_m2": null}, "In": {"Vzz_1e21_V_per_m2": 9.42, "asymmetry": 0.86, "Vzz_axis": "towards a neighbouring Se", "isotope": "115In", "quadrupole_coupling_size_MHz": 176, "highest_NQR_line_MHz": 27.5}, "Se1": {"Vzz_1e21_V_per_m2": -21.9, "asymmetry": 0.88}, "Se2": {"Vzz_1e21_V_per_m2": -1.16, "asymmetry": 0.9}, "Se3": {"Vzz_1e21_V_per_m2": 14.8, "asymmetry": 0.17}, "Se4": {"Vzz_1e21_V_per_m2": 2.63, "asymmetry": 0.38}, "Se5": {"Vzz_1e21_V_per_m2": 26.8, "asymmetry": 0.04}}}, "structure": {"cell": {"a": 4.341, "b": 19.041, "c": 13.333}, "sites": [["Ba", "4a", 0, 0.1152, 0], ["Ba", "4a", 0, 0.1295, 0.3667], ["Pr", "4a", 0, 0.2112, 0.6645], ["In", "4a", 0, 0.4493, 0.2454], ["Se", "4a", 0, 0.0462, 0.6336], ["Se", "4a", 0, 0.2906, 0.0166], ["Se", "4a", 0, 0.3162, 0.3185], ["Se", "4a", 0, 0.3611, 0.6811], ["Se", "4a", 0, 0.4946, 0.9174]], "relaxed_in": "r²SCAN+rVV10", "starting_structure": "a calculated one from the Open Quantum Materials Database"}, "ground_state": {"method": "r²SCAN+rVV10", "program": "our DFT code", "energy_above_hull_meV_per_atom": 0, "magnetic_order_without_4f_moments": "none"}, "notes_on_the_results": {"notes": ["In 10²¹ V/m², Vzz comes out as −2.45 (asymmetry 0.36) at Pr. That isn't given as a value, since the 4f electrons are frozen as a round shell, which leaves out their own gradient.", "By Löwdin's projections, In's p orbital along the axis of Vzz holds 0.51 electrons, and the two across it 0.56 each on average. These counts move charge from anions to cations, so they compare only between sites with like neighbours, and to about 0.03 electron. In our tests an imbalance of under 0.2 electron followed the gradient poorly.", "Where the asymmetry is near 1, Vzz's sign and axis say little."]}, "run_times": {"this_property": ["Our DFT code, r²SCAN+rVV10 single point with electric field gradients (18 atoms, 80 k-points): 32 s on 16 vCPUs (AMD EPYC).", "Our DFT code, r²SCAN+rVV10 single point (18 atoms, 80 k-points): 49 s on 16 vCPUs (AMD EPYC).", "Together these used 22 vCPU-minutes."]}}